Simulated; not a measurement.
{"formula": "Na3VB6O13", "space_group": "P2_12_12_1", "property": "the band gap in LAK, TASK, mTASK or HLE17, semilocal stand-ins for a hybrid", "method": {"name": "a meta-GGA made for gaps, starting from the crystal as relaxed in r²SCAN", "program": "VASP 6.6.1", "settings": {"functional": "LAK"}, "run_in": "LAK", "in_general": "Each meta-GGA is self-consistent on the ground state's structure and magnetic order, without spin–orbit coupling. Against measured gaps, our mean signed errors for s–p semiconductors and for insulators over 4.5 eV were: TASK +0.1 and −0.5 eV, mTASK +0.4 and +0.5, LAK −0.2 and −2.4, HLE17 −0.3 and −1.7, and r²SCAN −0.6 and −2.5. All were low for oxides with empty d shells, and TASK averaged −0.7 in oxides and fluorides. VASP gives the levels, and our own scripts find the band edges. Any check in GPAW calls Libxc through a wrapper of our own for LAK and HLE17, and makes some of its PAW files afresh."}, "structure": {"cell": {"a": 7.657, "b": 10.181, "c": 12.463}, "sites": [["Na", "4a", 0.1306, 0.0046, 0.0196], ["Na", "4a", 0.2326, 0.291, 0.2638], ["Na", "4a", 0.243, 0.7261, 0.2621], ["V", "4a", 0.0502, 0.989, 0.7466], ["B", "4a", 0.0327, 0.6299, 0.0778], ["B", "4a", 0.033, 0.3707, 0.0767], ["B", "4a", 0.094, 0.0014, 0.2741], ["B", "4a", 0.1972, 0.2739, 0.5056], ["B", "4a", 0.1997, 0.7261, 0.5047], ["B", "4a", 0.2258, 0.5015, 0.9424], ["O", "4a", 0.0259, 0.8439, 0.8027], ["O", "4a", 0.0293, 0.1174, 0.3111], ["O", "4a", 0.0436, 0.0992, 0.8432], ["O", "4a", 0.0353, 0.8846, 0.3138], ["O", "4a", 0.1066, 0.8395, 0.497], ["O", "4a", 0.1117, 0.5003, 0.0414], ["O", "4a", 0.1138, 0.1574, 0.4916], ["O", "4a", 0.122, 0.5169, 0.8442], ["O", "4a", 0.1561, 0.3856, 0.4484], ["O", "4a", 0.1663, 0.7285, 0.0761], ["O", "4a", 0.1696, 0.2737, 0.0794], ["O", "4a", 0.1746, 0.6207, 0.4372], ["O", "4a", 0.2243, 0.0013, 0.1978]], "relaxed_in": "r²SCAN", "starting_structure": "a measured one from the Crystallography Open Database"}, "values": {"band_gap_in_LAK_in_eV": 3.94, "excess_of_the_least_direct_gap_over_the_band_gap_in_LAK_in_eV": 0}, "notes_on_the_results": {"notes": ["Band gap in LAK, by VASP, on the structure that r²SCAN gave: 3.94 eV, direct, at Γ.", "Band gap in r²SCAN itself, by our DFT code in the ground state: 3.85 eV, direct, at Γ."]}, "run_times": {"this_calculation": ["VASP, LAK ground state and band-edge search (92 atoms, 12 k-points): 1.9 h on 16 vCPUs (Intel Xeon)."]}}